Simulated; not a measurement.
{"material": "amorphous SiO₂/largely crystalline HfO₂ with an oxide layer of 75% Ho and 25% Ce", "family": "dipole layers between amorphous silica and largely crystalline hafnia", "design": {"dopant": "Ho", "codopant": "Ce", "share": 25}, "added_cations_1e14_per_cm2": {"Ce": 1.81, "Ho": 5.44}, "method": "Learned potentials made this structure. NEP89 quenched the two films, and PET-MAD relaxed them, and then, with every mass set to 25 u, melted the middle of the stack at 5000 K, held it at 3200 K for 4.5 ps, cooled it to 1400 K in 9 ps and then to 100 K, and relaxed it. r²SCAN in our DFT code at 500 eV (PAW, Γ point, dipole correction) then relaxed it for up to 12 steps, towards 0.12 eV/Å. Atoms tagged 0 stayed where the potentials put them, and those tagged 2 moved as one body. The undoped stacks' and crystalline oxides' values were calculated beforehand in our DFT code, with the same PAW files. A threshold shift is the vacuum step of a blank, which is the same stack with a layer of HfO₂, less this stack's. The learned potential is poor for open 4f shells, so it melted Y in place of Ho, and only the DFT relaxation tells the two apart. There Ho is trivalent, with its 4f electrons held in the core, so their levels are left out of the gap.", "check_against_measurements": "This method missed its check: for six elements, differences between mean shifts were 0.32 V off, where 0.25 was allowed and predicting no change gives 0.44. That supports a large change's direction, and not its size. The other quantities are unchecked. No measured shift was compared for Ce. No measured shift was compared for Ho.", "limits": "There is no silicon channel, gate metal or fixed charge, and the layer was put at the interface by hand. The potentials have no explicit long-range electrostatics. PET-MAD's energies favour large dipoles more than r²SCAN's do, so it probably exaggerates differences between layers. The slab's free faces can set its gap. The melt's height is fixed by an assumed volume for each oxide, which the added thickness mostly repeats.", "note": "This is one small glass. Its step scatters from glass to glass by 0.6 to 1.2 V, depending on the layer, so only the mean of many is a prediction. A state's shares are as our DFT code divides it among the atoms, and another division would give other shares.", "caution": "Some of these results are doubtful; see the notes after them.", "zero_of_the_shifts": "The blank only adds HfO₂ to HfO₂, which should shift nothing, yet its vacuum step lies 0.26 ± 0.05 V from that of the stack with no layer, for an unknown cause. So the zero of these shifts is unsure by about that much, and those from the blank were mostly more negative than the measured ones.", "threshold_shift_of_all_cells_V": {"mean": -0.411, "standard_error": 0.067, "cells": 126, "mean_from_the_stack_with_no_layer": -0.133}, "r2SCAN": {"vacuum_step_hafnia_less_silica_eV": -1.178, "slab_gap_eV": 1.699, "highest_filled_state_shares": {"O": 0.95, "Si": 0.0, "Hf": 0.04, "Ho": 0.0, "Ce": 0.0}, "lowest_empty_state_shares": {"O": 0.05, "Si": 0.0, "Hf": 0.0, "Ho": 0.0, "Ce": 0.95}, "threshold_shift_V": -0.613, "largest_force_left_eV_per_angstrom": 0.106, "dopants": {"Ce": {"effective_coordination_number": 5.12, "oxygen_bond_angstrom": 2.205, "share_of_its_oxygens_on_Si": 0.45, "share_of_its_oxygens_on_Hf": 0.45}, "Ho": {"effective_coordination_number": 5.55, "oxygen_bond_angstrom": 2.24, "share_of_its_oxygens_on_Si": 0.38, "share_of_its_oxygens_on_Hf": 0.83}}, "Si_O_Si_bridges": 40, "oxygens_on_one_Si": 16, "O_O_bonds": 0}, "structure_from_the_learned_potentials": {"cell_angstrom": [10.5, 10.5, 29.0], "elements": "O O Si O Si O Si O O O O Si O Si O O Si O O O O O O Si O O O O Si O O O Si Si Si O O Si O O Si O Si O O Si Si O O Si O Si Si O Si Si O O O O O O O O O O O Si O O Si Si Hf O O Hf O Hf Hf O O O O O O Hf O Hf O O O O O Hf Hf O Hf Hf O O Hf Hf O O Hf Hf Hf O O Hf O Hf O O O O O O Hf Hf O O O Hf O Hf O O O O O O O O O O O O Hf O O O Hf Hf O O Ho Ce Ho O O O O Ce O Ho Ho Ho O O O O O Ho O", "tags": "111000110001001010101111110011110111101001001100010100001011100110110101222222112212222211212222122111211211212111222212121211211121111121121121111111111111111111111", "positions_angstrom": [[7.123, 3.03, 10.62], [3.542, 5.427, 10.087], [0.419, 6.239, 10.817], [10.055, 2.446, 8.934], [4.059, 4.326, 5.984], [10.076, 6.903, 7.776], [3.129, 7.059, 16.131], [6.528, 0.511, 14.546], [9.13, 8.247, 5.897], [6.52, 6.773, 7.739], [8.006, 0.011, 5.829], [5.024, 9.465, 10.606], [5.602, 4.932, 5.918], [1.937, 6.441, 5.676], [1.136, 7.262, 9.747], [5.473, 0.71, 6.566], [8.24, 7.712, 11.392], [7.048, 4.171, 7.971], [9.638, 6.94, 11.528], [9.766, 10.467, 7.682], [8.902, 0.41, 10.144], [6.335, 10.395, 10.823], [4.037, 10.036, 9.49], [2.968, 0.742, 9.382], [4.849, 3.295, 9.285], [9.766, 4.866, 14.496], [3.003, 5.303, 5.138], [2.064, 6.485, 7.301], [7.867, 0.116, 11.314], [5.374, 2.564, 12.576], [2.042, 3.423, 9.221], [4.57, 6.297, 16.01], [3.913, 1.186, 6.41], [8.256, 4.312, 14.679], [6.353, 3.924, 9.458], [1.407, 0.363, 9.775], [1.386, 5.915, 12.065], [9.46, 9.825, 6.192], [6.285, 5.366, 10.167], [7.665, 1.368, 8.024], [1.809, 9.397, 5.933], [8.063, 7.93, 9.778], [6.841, 5.403, 6.915], [6.835, 9.361, 7.942], [9.507, 5.766, 17.698], [0.554, 3.325, 9.866], [6.793, 7.977, 8.798], [0.389, 10.054, 5.408], [3.007, 0.001, 5.701], [4.292, 2.423, 13.781], [3.948, 2.685, 5.692], [3.476, 4.198, 9.044], [1.074, 7.456, 8.136], [0.328, 6.162, 5.371], [9.141, 1.09, 8.698], [9.542, 6.713, 6.249], [2.953, 3.382, 13.774], [3.537, 4.511, 7.465], [3.134, 1.485, 10.884], [8.06, 3.192, 15.895], [10.492, 4.828, 10.116], [3.166, 1.264, 7.856], [1.465, 8.93, 7.496], [0.689, 2.507, 11.275], [4.454, 8.934, 12.013], [2.218, 7.992, 5.171], [8.377, 9.254, 12.091], [6.971, 2.724, 12.221], [8.254, 5.712, 6.136], [5.495, 8.084, 9.804], [6.946, 0.243, 7.072], [1.543, 1.107, 11.28], [9.864, 8.796, 23.425], [2.86, 2.298, 21.856], [8.109, 4.702, 23.851], [8.113, 0.888, 22.336], [9.858, 2.3, 21.853], [4.611, 0.888, 22.339], [7.894, 4.562, 17.599], [8.172, 1.142, 20.219], [2.861, 7.546, 21.84], [1.112, 9.94, 23.857], [5.682, 8.499, 17.731], [8.115, 9.944, 23.857], [9.862, 5.019, 22.037], [6.363, 8.797, 23.429], [6.361, 10.273, 22.047], [1.114, 6.134, 22.319], [4.634, 3.602, 19.871], [2.918, 3.627, 17.754], [4.609, 9.944, 23.862], [6.41, 8.339, 14.627], [9.867, 7.546, 21.837], [2.863, 3.552, 23.438], [6.362, 3.555, 23.433], [8.11, 2.258, 23.808], [2.803, 2.703, 19.715], [9.86, 3.553, 23.435], [9.864, 10.273, 22.041], [7.853, 8.809, 19.474], [6.434, 1.594, 16.3], [2.943, 7.585, 19.705], [4.613, 2.256, 23.813], [6.125, 3.296, 17.72], [6.331, 7.532, 19.677], [1.112, 0.887, 22.335], [9.969, 2.617, 19.845], [1.212, 6.688, 20.16], [1.112, 7.498, 23.795], [4.552, 10.216, 18.596], [1.112, 4.696, 23.853], [2.28, 5.239, 13.632], [1.385, 0.567, 16.282], [4.53, 6.289, 20.01], [6.362, 5.02, 22.031], [8.115, 7.504, 23.79], [6.357, 2.299, 21.852], [2.864, 5.017, 22.039], [6.425, 7.272, 16.303], [8.113, 6.137, 22.317], [7.547, 5.57, 15.529], [4.614, 4.701, 23.853], [7.94, 6.304, 20.257], [2.862, 8.795, 23.427], [2.977, 1.194, 18.358], [8.436, 10.456, 18.537], [1.108, 2.253, 23.81], [5.005, 2.785, 15.214], [9.949, 1.421, 18.242], [4.713, 8.819, 20.052], [6.364, 7.55, 21.838], [2.602, 9.279, 18.666], [1.076, 3.706, 19.807], [4.72, 1.062, 20.191], [1.865, 6.257, 15.361], [8.134, 0.351, 16.537], [4.616, 7.503, 23.79], [2.876, 6.837, 17.733], [6.293, 2.403, 19.705], [2.862, 10.271, 22.044], [8.315, 8.051, 16.353], [6.566, 6.031, 18.038], [4.612, 6.136, 22.318], [1.124, 0.152, 18.285], [3.566, 0.966, 14.035], [6.461, 0.821, 18.348], [9.973, 6.656, 15.737], [4.977, 6.398, 11.44], [3.099, 2.007, 16.333], [4.707, 0.463, 16.569], [10.297, 8.657, 14.679], [8.206, 3.556, 19.308], [7.846, 1.34, 12.384], [8.266, 9.602, 14.771], [7.574, 3.807, 13.281], [9.704, 7.292, 19.5], [1.52, 9.899, 14.481], [4.829, 9.662, 14.153], [1.119, 1.11, 20.18], [6.983, 7.066, 12.116], [3.964, 6.008, 13.277], [10.2, 9.259, 18.451], [1.206, 0.23, 12.554], [4.486, 4.997, 18.1], [3.166, 8.518, 15.355]]}, "structure_after_r2SCAN": {"cell_angstrom": [10.5, 10.5, 29.0], "elements": "O O Si O Si O Si O O O O Si O Si O O Si O O O O O O Si O O O O Si O O O Si Si Si O O Si O O Si O Si O O Si Si O O Si O Si Si O Si Si O O O O O O O O O O O Si O O Si Si Hf O O Hf O Hf Hf O O O O O O Hf O Hf O O O O O Hf Hf O Hf Hf O O Hf Hf O O Hf Hf Hf O O Hf O Hf O O O O O O Hf Hf O O O Hf O Hf O O O O O O O O O O O O Hf O O O Hf Hf O O Ho Ce Ho O O O O Ce O Ho Ho Ho O O O O O Ho O", "tags": "111000110001001010101111110011110111101001001100010100001011100110110101222222112212222211212222122111211211212111222212121211211121111121121121111111111111111111111", "positions_angstrom": [[7.324, 3.01, 10.446], [3.54, 5.418, 10.037], [0.471, 6.209, 10.799], [10.055, 2.446, 8.934], [4.059, 4.326, 5.984], [10.076, 6.903, 7.776], [3.653, 6.658, 15.822], [7.036, 0.27, 14.299], [9.13, 8.247, 5.897], [6.52, 6.773, 7.739], [8.006, 0.011, 5.829], [5.038, 9.423, 10.652], [5.602, 4.932, 5.918], [1.937, 6.441, 5.676], [1.149, 7.28, 9.748], [5.473, 0.71, 6.566], [8.267, 7.621, 11.334], [7.048, 4.171, 7.971], [9.678, 6.882, 11.526], [9.766, 10.467, 7.682], [8.934, 0.299, 10.075], [6.358, 10.353, 10.869], [4.043, 10.044, 9.564], [2.997, 0.762, 9.396], [4.87, 3.266, 9.28], [10.509, 4.542, 14.236], [3.003, 5.303, 5.138], [2.064, 6.485, 7.301], [7.918, 0.047, 11.266], [5.699, 2.726, 12.445], [2.054, 3.403, 9.189], [5.128, 5.951, 15.646], [3.913, 1.186, 6.41], [8.929, 4.1, 14.402], [6.378, 3.901, 9.436], [1.439, 0.405, 9.81], [1.454, 5.831, 12.008], [9.46, 9.825, 6.192], [6.28, 5.302, 10.197], [7.665, 1.368, 8.024], [1.809, 9.397, 5.933], [8.09, 7.867, 9.731], [6.841, 5.403, 6.915], [6.835, 9.361, 7.942], [10.071, 5.469, 17.447], [0.568, 3.338, 9.834], [6.793, 7.977, 8.798], [0.389, 10.054, 5.408], [3.007, 0.001, 5.701], [4.651, 2.294, 13.606], [3.948, 2.685, 5.692], [3.494, 4.171, 9.033], [1.074, 7.456, 8.136], [0.328, 6.162, 5.371], [9.141, 1.09, 8.698], [9.542, 6.713, 6.249], [3.215, 3.094, 13.801], [3.537, 4.511, 7.465], [3.178, 1.569, 10.867], [8.651, 3.003, 15.6], [10.505, 4.84, 10.041], [3.166, 1.264, 7.856], [1.465, 8.93, 7.496], [0.735, 2.578, 11.287], [4.483, 8.85, 12.056], [2.218, 7.992, 5.171], [8.442, 9.175, 12.009], [7.292, 2.752, 12.051], [8.254, 5.712, 6.136], [5.512, 8.073, 9.814], [6.946, 0.243, 7.072], [1.602, 1.178, 11.294], [10.415, 8.33, 23.084], [3.411, 1.833, 21.516], [8.66, 4.237, 23.511], [8.663, 0.422, 21.996], [10.409, 1.835, 21.513], [5.162, 0.422, 21.999], [8.495, 4.234, 17.386], [8.723, 0.672, 19.861], [3.411, 7.08, 21.499], [1.663, 9.474, 23.516], [6.203, 8.139, 17.406], [8.666, 9.479, 23.517], [10.413, 4.553, 21.696], [6.913, 8.331, 23.088], [6.911, 9.807, 21.707], [1.664, 5.668, 21.979], [5.191, 3.174, 19.536], [3.472, 3.206, 17.467], [5.159, 9.478, 23.522], [6.917, 8.136, 14.422], [10.418, 7.081, 21.496], [3.413, 3.086, 23.097], [6.912, 3.089, 23.092], [8.66, 1.793, 23.468], [3.366, 2.251, 19.387], [10.411, 3.087, 23.095], [10.414, 9.807, 21.701], [8.392, 8.388, 19.165], [6.912, 1.312, 16.039], [3.494, 7.131, 19.378], [5.164, 1.791, 23.472], [6.726, 2.956, 17.438], [6.881, 7.109, 19.357], [1.663, 0.422, 21.995], [10.539, 2.132, 19.516], [1.755, 6.255, 19.825], [1.663, 7.032, 23.455], [5.063, 9.783, 18.279], [1.663, 4.231, 23.513], [2.213, 4.821, 13.512], [1.933, 0.074, 15.928], [5.097, 5.843, 19.672], [6.913, 4.554, 21.691], [8.666, 7.038, 23.45], [6.908, 1.833, 21.512], [3.414, 4.551, 21.699], [6.958, 6.945, 15.986], [8.663, 5.671, 21.977], [8.343, 5.439, 15.192], [5.164, 4.235, 23.513], [8.488, 5.854, 19.895], [3.412, 8.329, 23.087], [3.489, 0.757, 18.01], [8.962, 10.015, 18.17], [1.658, 1.788, 23.469], [5.433, 2.514, 15.042], [10.51, 0.95, 17.902], [5.255, 8.396, 19.733], [6.915, 7.084, 21.498], [3.138, 8.825, 18.349], [1.626, 3.232, 19.484], [5.24, 0.641, 19.856], [2.254, 5.945, 15.205], [8.668, 0.159, 16.23], [5.166, 7.037, 23.45], [3.506, 6.376, 17.436], [6.839, 1.981, 19.39], [3.413, 9.805, 21.703], [8.812, 7.864, 16.165], [7.099, 5.659, 17.684], [5.163, 5.67, 21.978], [1.663, -0.318, 17.936], [4.085, 0.759, 13.718], [6.959, 0.427, 18.015], [10.442, 6.46, 15.555], [4.944, 6.334, 11.449], [3.514, 1.634, 16.02], [5.201, 0.099, 16.215], [10.777, 8.36, 14.399], [8.795, 3.124, 19.004], [8.045, 1.326, 12.236], [8.774, 9.368, 14.527], [8.126, 3.763, 13.027], [10.257, 6.908, 19.224], [2.025, 9.501, 14.093], [5.284, 9.48, 14.179], [1.659, 0.628, 19.845], [7.011, 6.989, 12.052], [3.932, 5.622, 13.119], [10.734, 8.794, 18.084], [1.304, 0.303, 12.579], [5.045, 4.573, 17.773], [3.651, 8.151, 15.13]]}, "notes_on_the_results": {"known_limit": "Where our DFT code holds a lanthanide's 4f shell in the core, it uses pslibrary's PAW files with an added f projector. That projector was set by agreement with VASP, so a repeat in VASP isn't wholly independent. "}, "run_times": ["melt and quench of 2 cells with the learned potential PET-MAD, 64 runs (165 atoms): 2,097 to 5,542 s each on 4 vCPUs (AMD EPYC, Intel Xeon).", "r²SCAN relaxation in our DFT code, 128 runs (165 atoms): 341 to 6,477 s each on 16 vCPUs (AMD EPYC, Intel Xeon).", "HSE06 single point in our DFT code, 4 runs (165 atoms): 601 to 777 s each on 16 vCPUs (AMD EPYC)."]}